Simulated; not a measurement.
{"formula": "C8H4Br3N", "space_group": "P2_1/c", "property": "orbital make-up of the electronic states", "method": {"name": "r²SCAN+rVV10, with Löwdin's projections of the states", "program": "our DFT code", "known_error": "In our tests on 61 crystals, our DFT code and VASP agreed within 0.05 eV on a centre and 1 point on a share nine times in ten, but another choice of orbitals often changes a share by 10 to 60% of itself, and typically moves a centre by 0.1 eV, or by 0.3 for an early metal's d and 0.7 for a metal's p."}, "notes": ["Our DFT code projects the states on free atoms' orbitals, made orthogonal by Löwdin's method, and our own script averages over energy, so counts and shares are approximate.", "A shell's centre is the mean energy of the middle 80% of its filled states, over all its element's atoms, and its marks are the means around their 10% and 90% points. Its count includes its share of the bonds, so a formally empty shell has one too.", "Energies are from the valence-band top, and states are counted down to −12 eV. A shell may have gaps between its marks, so its centre is a mean and needn't be a level. Weight in a distant band can pull a mark far out, and the centre too.", "The shares of the highest filled and the lowest empty state are means over any states that are degenerate with them. Those within 0.3 eV can differ, since a flatter band nearby can outweigh that state.", "The rest of the states lies in shells that aren't named, such as most elements' outer s, or in no orbital, as between the atoms.", "These states are calculated without spin–orbit coupling, which would split Br 4p.", "The remaining notes are on the crystal's structure and ground state.", "In a crystal of molecules, the gap in r²SCAN+rVV10 was typically 35 to 45% narrower than by G₀W₀ in our tests."], "caution": "Some of these results are doubtful; see the notes after them.", "structure": {"cell": {"a": 8.843, "b": 6.018, "c": 16.767, "beta": 91.55}, "sites": [["C", "4e", 0.0417, 0.2277, 0.3112], ["C", "4e", 0.0535, 0.6719, 0.9024], ["C", "4e", 0.0791, 0.0468, 0.6025], ["C", "4e", 0.0834, 0.6527, 0.1479], ["C", "4e", 0.1719, 0.0999, 0.3167], ["C", "4e", 0.1781, 0.5965, 0.8622], ["C", "4e", 0.2246, 0.0679, 0.5694], ["C", "4e", 0.3105, 0.6101, 0.0939], ["H", "4e", 0.0391, 0.12, 0.7768], ["H", "4e", 0.0604, 0.6778, 0.4379], ["H", "4e", 0.2613, 0.6139, 0.6669], ["H", "4e", 0.426, 0.6518, 0.0814], ["N", "4e", 0.2249, 0.7422, 0.1418], ["Br", "4e", 0.2861, 0.1938, 0.0061], ["Br", "4e", 0.3431, 0.1997, 0.2608], ["Br", "4e", 0.361, 0.7572, 0.8754]], "relaxed_in": "r²SCAN+rVV10", "starting_structure": "a measured one from the Crystallography Open Database"}, "values": {"filled_shells": {"C 2p": {"electrons_per_atom": 2.7, "centre_eV": -5.35, "lower_mark_eV": -9.8, "upper_mark_eV": -1.0}, "H 1s": {"electrons_per_atom": 0.6, "centre_eV": -7.1, "lower_mark_eV": -10.7, "upper_mark_eV": -4.2}, "N 2p": {"electrons_per_atom": 3.5, "centre_eV": -6.44, "lower_mark_eV": -10.4, "upper_mark_eV": -1.3}, "Br 4p": {"electrons_per_atom": 5.0, "centre_eV": -3.07, "lower_mark_eV": -6.1, "upper_mark_eV": -1.4}}, "shares_within_0.3_eV_of_the_valence_band_top_percent": {"C 2p": 65, "Br 4p": 19, "N 2p": 14, "the rest": 1}, "shares_within_0.3_eV_of_the_conduction_band_bottom_percent": {"C 2p": 78, "Br 4p": 9, "N 2p": 1, "H 1s": 1, "the rest": 11}, "shares_of_the_highest_filled_state_percent": {"C 2p": 66, "Br 4p": 17, "N 2p": 16, "the rest": 1}, "shares_of_the_lowest_empty_state_percent": {"C 2p": 88, "Br 4p": 3, "N 2p": 2, "the rest": 7}}, "ground_state": {"method": "r²SCAN+rVV10", "program": "our DFT code", "energy_above_hull_meV_per_atom": 298, "magnetic_order": "none"}, "notes_on_the_results": {"notes": ["What a shell has below the lowest energy that is counted, as in the 2s bands of N, O and F, is left out, so its count can be short. That limit may run through a band here, so the marks and centres of H 1s and N 2p may depend on it."]}, "run_times": {"this_property": ["Our DFT code, r²SCAN+rVV10 single point with density of states (64 atoms, 36 k-points, 252-point k-mesh for the density of states): 4.0 min on 16 vCPUs (Intel Xeon)."]}}